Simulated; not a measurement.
{"formula": "SrSbF7", "space_group": "P-1", "property": "refractive index and optical absorption", "method": {"name": "r²SCAN by independent particles, moved to HSE06's gap, without excitons, local fields, phonons or spin–orbit coupling", "program": "dft", "known_error": "In our tests on 54 crystals with direct gaps over 1.2 eV, it missed the refractive index measured below the gap by 3% on average, while Abbe numbers were about a quarter too high, and absorption near the edge was often only half the measured."}, "notes": ["If p, d or f levels of Sb form a band edge, spin–orbit coupling mixes them, which can brighten a weak or forbidden transition, though not one that parity forbids, and can shrink the spread between polarisations.", "The onsets rest on HSE06's gap, which is too narrow in such halides, and leave out excitons, which lower a real edge and so take back part of that error. In our tests on five, that gap lay from 1.5 eV under the measured edge of absorption to 0.3 above it.", "The remaining notes are on the crystal's structure and ground state.", "The gap of a halide in r²SCAN is typically 25 to 35% too narrow, by our tests."], "caution": "The crystal's structure or ground state is in some doubt; see the notes after the results.", "values": {"refractive_index_at_long_wavelengths": 1.45, "electronic_permittivity": 2.09, "refractive_index_at_589_nm": 1.45, "refractive_index_at_589_nm_by_polarisation": {"at 37° from c": 1.44, "at 27° from a": 1.45, "at 55° from b": 1.46}, "birefringence_at_long_wavelengths": 0.016, "birefringence_at_589_nm": 0.017, "abbe_number": 89, "onset_of_direct_absorption_at_1_per_μm_eV": 6.59, "onset_above_band_gap_eV": 0.34, "onset_of_direct_absorption_at_10_per_μm_eV": 8.24, "direct_absorption_at_589_nm_per_μm": 0, "efficiency_of_an_ideal_solar_cell_0.5_μm_thick_by_direct_absorption_percent": 0.0}, "structure": {"cell": {"a": 4.716, "b": 7.368, "c": 8.068, "alpha": 104.03, "beta": 83.98, "gamma": 98.64}, "sites": [["Sr", "2i", 0.2423, 0.3234, 0.3459], ["Sb", "2i", 0.3296, 0.1828, 0.8203], ["F", "2i", 0.0947, -0.0506, 0.8206], ["F", "2i", 0.1923, 0.1822, 0.6064], ["F", "2i", 0.0365, 0.3173, 0.9388], ["F", "2i", 0.2547, 0.6005, 0.5808], ["F", "2i", 0.4266, 0.5914, 0.1969], ["F", "2i", 0.5377, 0.8074, 0.9631], ["F", "2i", 0.6191, 1.0373, 0.705]], "relaxed_in": "r²SCAN", "starting_structure": "a guess, made by putting other elements into another crystal's structure, and relaxing or resizing it with learned potentials"}, "ground_state": {"method": "r²SCAN", "program": "dft", "energy_above_hull_meV_per_atom": 0, "magnetic_order": "none"}, "notes_on_the_results": {"notes": ["Every transition is moved up by 1.37 eV, which makes the least direct gap 6.25 eV, as in HSE06. That is also its band gap.", "The transition across r²SCAN's least direct gap, at Γ, is weak: its Kane energy 2|p|²/m is 0.07 eV, as a mean over polarisations. The first transition at that point whose mean Kane energy is 1 eV or more lies 2.00 eV higher.", "Direct absorption that is under 1 per μm, but can still matter in a thick piece, begins at the least direct gap of 6.25 eV.", "Some polarisation reaches 1 per μm at 6.52 eV, and at 7.41 eV all of them do, a spread of 0.89 eV. The first polarisation lies at 39° from b and the last nearly perpendicular to the bc plane, 83° apart.", "Up to 13 eV, the mean ε₂, smoothed, has peaks of 0.92 at 8.9 eV and 2.7 at 11.9 eV.", "The remaining notes are on the crystal's structure and ground state.", "The crystal's relaxation moved far from the starting structure."]}, "run_times": {"this_property": ["HSE06 single point with band energies (18 atoms, 24 k-points, bands at 4 k-points): 21 s on 16 vCPUs (AMD EPYC).", "r²SCAN single point with independent-particle optics, 2 runs (18 atoms, 72 k-points): 12 s (1 k-point for the optics, 46 empty bands) and 2.7 min (67 empty bands) on 16 vCPUs (AMD EPYC).", "Together these used 51 vCPU-minutes."]}}